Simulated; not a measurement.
{"formula": "Sc3RhPdGa3Ge", "space_group": "P-6", "property": "relaxed structure and formation energy", "method": {"name": "r²SCAN", "program": "dft", "known_error": "On alloys and other crystals with few anions or none in our tests, it missed measured formation enthalpies by 0.05 eV per atom and volumes by 1.5% on average. Its competing phases and elements may have used any of our builds. Put on one zero, their energies agreed within 0.13 meV per atom in nine of ten, but about one magnetic run in fifty ended in another state."}, "notes": ["A learned potential took the relaxation's first steps, and DFT finished it. No distortion of lower symmetry was looked for, except any that an order of spins or orbitals brings, so the crystal may be unstable against one.", "The hull is built from a list of measured and predicted phases of these elements, in the same method. Most of those were relaxed by a learned potential and then loosely by DFT, which in a few left the potential's cell as it was.", "In our tests the cohesive energies of 22 transition metals missed by 0.4 eV per atom on average, and a compound carries its elements' errors in proportion.", "The states at the Fermi level are averaged over about 0.1 eV.", "Our list of phases has no other structure of this formula, so none was compared."], "values": {"formation_energy_eV_per_atom": -0.882, "energy_above_hull_meV_per_atom": 14, "cohesive_energy_eV_per_atom": 4.66, "band_gap_eV": 0.0, "states_at_fermi_level_per_eV_per_atom": 0.44, "unenhanced_sommerfeld_coefficient_mJ_per_K2_per_mol_of_atoms": 1.04, "density_g_per_cm3": 6.67, "volume_Å3_per_atom": 17.33, "magnetic_order": "none", "dimensions_of_bonding": 3, "is_polar": false, "nearest_neighbours_Å": {"Pd–Ga": 2.57, "Rh–Ga": 2.57, "Ga–Ge": 2.68, "Sc–Rh": 2.81}, "neighbours": {"Sc": "1 Rh at 2.81 Å, 2 Pd at 2.82 Å, 2 Ge at 2.83 Å, 6 Ga (2 at 3.03, 2 at 3.05 and 2 at 3.17 Å) and 4 Sc (2 at 3.58 and 2 at 3.61 Å)", "Rh": "6 Ga at 2.57 Å and 3 Sc at 2.81 Å", "Pd": "3 Ga at 2.57 Å and 6 Sc at 2.82 Å", "Ga": "2 Rh at 2.57 Å, 1 Pd at 2.57 Å, 1 Ge at 2.68 Å, 2 Ga at 2.96 Å and 6 Sc (2 at 3.03, 2 at 3.05 and 2 at 3.17 Å)", "Ge": "3 Ga at 2.68 Å and 6 Sc at 2.83 Å"}, "shortest_distances_of_other_pairs_Å": {"Rh–Rh": 3.82, "Pd–Pd": 3.82, "Ge–Ge": 3.82, "Pd–Ge": 3.96}, "lowest_mixture_of_other_formulas": [{"formula": "Sc3PdGa5", "space_group": "P-62m", "share_of_atoms": 0.5, "formation_energy_eV_per_atom": -0.79, "structure_is_by_analogy": true}, {"formula": "ScRhGe", "space_group": "P-62m", "share_of_atoms": 0.333, "formation_energy_eV_per_atom": -1.055, "structure_is_from": "the Materials Project"}, {"formula": "ScPdGa", "space_group": "Pnma", "share_of_atoms": 0.167, "formation_energy_eV_per_atom": -0.892, "structure_is_from": "the Materials Project"}], "energy_above_that_mixture_meV_per_atom": 14}, "structure": {"cell": {"a": 6.863, "c": 3.824}, "sites": [["Sc", "3j", 0.0018, 0.4101, 0], ["Rh", "1a", 0, 0, 0], ["Pd", "1d", "1/3", "2/3", 0.5], ["Ga", "3k", 0.0126, 0.7572, 0.5], ["Ge", "1f", "2/3", "1/3", 0.5]], "relaxed_in": "r²SCAN", "before_relaxation": {"source": "a calculated one from the Open Quantum Materials Database", "space_group": "P-6", "cell": {"a": 6.902, "c": 3.856}, "sites": [["Sc", "3j", 0.0011, 0.4118, 0], ["Rh", "1a", 0, 0, 0], ["Pd", "1d", "1/3", "2/3", 0.5], ["Ga", "3k", 0.0136, 0.7579, 0.5], ["Ge", "1f", "2/3", "1/3", 0.5]]}}, "notes_on_the_results": {"notes": ["The formation energy is relative to hcp Sc (ferromagnetic in r²SCAN, unlike the real metal; the moments lower that metal by about 40 meV per Sc atom), fcc Rh, fcc Pd (ferromagnetic in r²SCAN, unlike the real metal; the moments lower that metal by about 10 meV per Pd atom), α-Ga and diamond Ge.", "No lower state came from starting with parallel or opposed spins."]}, "run_times": {"relaxation_and_ground_state": ["The learned potential PET-MAD, first guess at the structure, which DFT may not use (9 atoms): 10 s on 4 vCPUs (AMD EPYC).", "r²SCAN single point, 9 runs (9 atoms): from 11 s (225 k-points, light settings) to 32 s (832 k-points) on 4 vCPUs (AMD EPYC), summing to 2.5 min.", "r²SCAN single point, 5 runs (spin-polarised, light settings): from 14 s (9 atoms, 225 k-points) to 34 s (18 atoms, 180 k-points) on 16 vCPUs (AMD EPYC), summing to 2.1 min.", "r²SCAN relaxation, 2 runs (9 atoms, 5 steps): 13 s (360 k-points) and 20 s (832 k-points) on 16 vCPUs (AMD EPYC).", "r²SCAN single point with band energies (9 atoms, 360 k-points, bands at 186 k-points): 13 s on 16 vCPUs (AMD EPYC).", "Together these used 56 vCPU-minutes."]}}